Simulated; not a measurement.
{"formula": "CsTm(SeO3)Cl2", "space_group": "P2_1/c", "property": "electric field gradients and quadrupole couplings", "method": {"name": "r²SCAN", "program": "our DFT code", "known_error": "In our tests on 74 crystals, 83 quadrupole couplings of various elements lay typically 10% from the measured ones, and within 25% four times in five, though small ones can be far off."}, "notes": ["The gradients are for atoms at rest. Vzz is the tensor's principal value of largest size. A coupling is the size of eQVzz/h, for the isotope's tabulated quadrupole moment Q (Stone, IAEA, INDC(NDS)-0833, 2021). A site's number counts its element's sites in the structure's order.", "Any hyperfine field from the 4f moments of Tm is left out.", "The remaining notes are on the crystal's structure and ground state.", "Tm is calculated as trivalent, with its 4f electrons held in the core, so their moment and levels are left out. Its PAW file is pslibrary's, regenerated with an added f projector that was set by agreement with VASP.", "Tm's empty 4f level may really lie below the conduction band, and narrow the gap.", "The gap in r²SCAN is usually too narrow, unless a real 4f level lies inside it."], "caution": "Some of these results are doubtful; see the notes after them.", "values": {"sites": {"Cs": {"Vzz_1e21_V_per_m2": -6.54, "asymmetry": 0.85, "isotope": "133Cs", "quadrupole_coupling_size_MHz": 0.543, "highest_NQR_line_MHz": 0.107}, "Tm": {"Vzz_1e21_V_per_m2": null}, "Se": {"Vzz_1e21_V_per_m2": -35.5, "asymmetry": 0.15}, "Cl1": {"Vzz_1e21_V_per_m2": 3.24, "asymmetry": 0.22, "Vzz_axis": "along c (towards a neighbouring Tm)", "isotope": "35Cl", "quadrupole_coupling_size_MHz": 6.41, "highest_NQR_line_MHz": 3.23}, "Cl2": {"Vzz_1e21_V_per_m2": 3.73, "asymmetry": 0.23, "Vzz_axis": "towards a neighbouring Tm", "isotope": "35Cl", "quadrupole_coupling_size_MHz": 7.37, "highest_NQR_line_MHz": 3.72}, "O1": {"Vzz_1e21_V_per_m2": 13.3, "asymmetry": 0.11, "isotope": "17O", "quadrupole_coupling_size_MHz": 8.24, "highest_NQR_line_MHz": 2.47}, "O2": {"Vzz_1e21_V_per_m2": 13.4, "asymmetry": 0.16, "isotope": "17O", "quadrupole_coupling_size_MHz": 8.28, "highest_NQR_line_MHz": 2.47}, "O3": {"Vzz_1e21_V_per_m2": 13.6, "asymmetry": 0.17, "isotope": "17O", "quadrupole_coupling_size_MHz": 8.41, "highest_NQR_line_MHz": 2.51}}}, "structure": {"cell": {"a": 6.568, "b": 6.87, "c": 17.923, "beta": 102.55}, "sites": [["Cs", "4e", 0.2471, 0.2069, 0.0564], ["Tm", "4e", 0.136, 0.6696, 0.2573], ["Se", "4e", 0.3621, 0.1753, 0.2928], ["Cl", "4e", 0.1184, 0.6844, 0.1109], ["Cl", "4e", 0.2278, 0.6473, 0.4061], ["O", "4e", 0.1774, 0.1541, 0.754], ["O", "4e", 0.183, -0.0074, 0.265], ["O", "4e", 0.4867, 0.6643, 0.271]], "relaxed_in": "r²SCAN", "starting_structure": "a measured one from the Crystallography Open Database"}, "ground_state": {"method": "r²SCAN", "program": "our DFT code", "energy_above_hull_meV_per_atom": 0, "magnetic_order_without_4f_moments": "none"}, "notes_on_the_results": {"notes": ["In 10²¹ V/m², Vzz comes out as +12.1 (asymmetry 0.81) at Tm. That isn't given as a value, since the 4f electrons are frozen as a round shell, which leaves out their own gradient.", "By Löwdin's projections, Cl1's p orbital along the axis of Vzz holds 1.79 electrons, and the two across it 1.87 each on average; Cl2's p orbital along the axis of Vzz holds 1.79 electrons, and the two across it 1.85 each on average. These counts move charge from anions to cations, so they compare only between sites with like neighbours, and to about 0.03 electron. In our tests an imbalance of under 0.2 electron followed the gradient poorly.", "Where the asymmetry is near 1, Vzz's sign and axis say little."]}, "run_times": {"this_property": ["Our DFT code, r²SCAN single point with electric field gradients (32 atoms, 60 k-points): 27 s on 16 vCPUs (AMD EPYC).", "Our DFT code, r²SCAN single point (32 atoms, 60 k-points): 42 s on 16 vCPUs (AMD EPYC).", "Together these used 18 vCPU-minutes."]}}